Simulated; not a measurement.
{"material": "amorphous Hf₆₆Si₂₁Al₁₃ oxide", "family": "amorphous high-κ oxides", "design": {"base": "Hf", "second": "Si", "second_percent": 21, "third": "Al", "third_percent": 13, "fourth": null, "fourth_percent": 0, "nitrogen": 0}, "nominal_atomic_percent": {"Al": 4.43, "Hf": 22.49, "O": 65.93, "Si": 7.16}, "method": "One cell of this glass, which learned potentials quenched from the melt and DFT then relaxed. One cell's values scatter about the glass's. Springs kept the hot anions from pairing. So fast a quench leaves more disorder than a real glass has, and the composition may really crystallise or unmix. VASP then calculated the cells in r²SCAN+rVV10 at one k-point, without spin. A cell counts as relaxed if no force is over 0.15 eV/Å. A learned potential proposes how the ions follow a strain or a field, and directions in which it slides are pinned. That can leave one cell's modulus a fifth too high. The moduli are Voigt's averages, an upper bound. Neighbours are counted within 1.32 times the cation's usual distance to its three nearest anions, and their means are over the cations. The mean bond length averages each kind of bond's median. The formation energy is from the elements' crystals and molecules, whose runs had their own cutoff and k-meshes, with no correction. The electrons' responses are plain r²SCAN's. The spectrum is of independent electrons on a finer mesh, with the empty bands raised by HSE06's shift. Tauc's line is fitted where α is 30,000 to 200,000 per cm, and no gap is given where it ends well below the cells' lowest transitions. The index is at 633 nm, from ε∞ in a finite field, with that spectrum's dispersion.", "check_against_measurements": {"summary": "Against measurements on dense films and bulk glasses of oxides and oxynitrides, this method's mean error, and its root-mean-square error in a change, were: density 1% low and 5% (45 cases); Young's modulus 18% low and 21% (29 cases); index 1% high and 3% (34 cases); dielectric constant κ 3% low and 37% (76 cases); Tauc gap 13% low and 23% (31 cases, and 1 with no value). Over amorphous materials of all sorts, they were 1% high and 2% for 50 bond lengths, and 1% high and 13% for 53 coordination numbers. No formation energy or thermal conductivity was compared.", "properties": {"density": {"bar": "met", "least_change_taken_as_resolved": "12%"}, "Young's modulus": {"bar": "missed, with an error in a change of 21% (23% among films), against a bar of 11% and 64% for predicting no change", "least_change_taken_as_resolved": "26%"}, "refractive index": {"bar": "missed, with an error in a change of 4.1% among films, against a bar of 3.5% and 19% for predicting no change", "least_change_taken_as_resolved": "7%"}, "dielectric constant κ": {"bar": "missed, with an error in a change of 37% (45% among films), against a bar of 15% and 90% for predicting no change", "least_change_taken_as_resolved": "57%"}, "Tauc gap": {"bar": "missed, with an error in a change of 23%, against a bar of 9% and 39% for predicting no change", "least_change_taken_as_resolved": "26%"}, "mean bond length": {"bar": "missed, with an error in a change of 2.7% among films, against a bar of 2% and 22% for predicting no change", "least_change_taken_as_resolved": "4%"}, "mean coordination number": {"bar": "missed, with an error in a change of 13% (15% among films), against a bar of 10% and 69% for predicting no change", "least_change_taken_as_resolved": "17%"}}}, "atoms_in_the_cell": {"Al": 4, "Hf": 22, "O": 64, "Si": 7}, "density_g_per_cm3": 7.016, "youngs_modulus_gpa": 106.411, "mean_coordination": 5.455, "mean_bond_length_angstrom": 1.989, "formation_energy_ev_per_atom": -3.463, "static_dielectric_constant": 12.451, "refractive_index": 1.898, "tauc_gap_ev": 5.77, "bulk_modulus_gpa": 93.904, "shear_modulus_gpa": 40.58, "electronic_dielectric_constant": 3.514, "hse06_gap_between_levels_at_gamma_ev": 5.785, "failures": [], "structure_from_the_learned_potential": {"cubic_cell_side_angstrom": 10.776, "positions_angstrom": {"Al": [[10.19, 3.615, 2.51], [3.127, 5.16, 10.7], [9.088, 1.176, 1.762], [5.553, 3.971, 4.687]], "Hf": [[4.369, 7.154, 4.364], [3.642, 5.008, 7.379], [1.422, 5.718, 2.498], [1.219, 7.166, 5.548], [4.177, 2.159, 9.323], [4.495, 8.135, 7.726], [6.479, 1.308, 3.573], [5.446, 5.11, 1.961], [8.811, 6.118, 3.511], [1.349, 7.684, 9.15], [0.828, 3.242, 10.651], [2.933, 2.616, 2.868], [1.034, 0.045, 0.842], [9.366, 9.329, 3.729], [8.835, 6.773, 0.587], [9.617, 5.848, 8.307], [9.976, 10.14, 6.805], [1.767, 10.626, 8.534], [6.325, 5.089, 9.315], [5.41, 8.033, 0.511], [0.378, 2.931, 7.351], [8.65, 3.65, 5.681]], "O": [[2.547, 8.82, 7.818], [10.082, 5.419, 1.914], [10.204, 1.805, 3.022], [8.27, 7.016, 7.338], [5.595, 5.559, 3.97], [2.729, 6.168, 9.199], [10.021, 4.636, 6.744], [10.594, 2.733, 5.358], [3.419, 0.836, 8.191], [1.08, 1.301, 9.867], [2.609, 6.091, 4.113], [4.502, 8.476, 9.658], [4.955, 3.773, 8.535], [1.633, 7.625, 1.92], [5.372, 9.748, 1.503], [10.191, 0.206, 4.917], [10.451, 8.629, 5.538], [2.801, 9.916, 2.192], [10.339, 7.002, 9.93], [8.175, 0.064, 3.072], [2.916, 3.442, 10.143], [6.456, 1.379, 7.669], [5.428, 1.448, 10.664], [7.789, 2.226, 9.754], [7.449, 3.953, 7.737], [0.09, 9.316, 8.329], [0.584, 6.751, 7.488], [6.404, 0.281, 5.202], [8.248, 5.48, 9.823], [0.04, 6.303, 4.19], [8.977, 2.056, 7.232], [2.149, 8.592, 4.438], [4.653, 9.09, 3.963], [1.693, 9.469, 10.327], [6.901, 2.832, 4.9], [5.316, 6.255, 8.115], [1.85, 1.492, 4.182], [0.639, 0.867, 7.189], [3.409, 4.608, 1.808], [7.783, 5.527, 5.329], [1.167, 3.735, 2.94], [5.112, 3.19, 3.117], [3.33, 6.829, 6.36], [8.032, 10.1, 6.999], [10.624, 3.921, 9.071], [2.111, 3.752, 7.35], [4.901, 5.863, 10.772], [8.996, 4.052, 3.73], [7.426, 1.886, 1.629], [0.405, 9.776, 2.746], [2.097, 1.76, 1.349], [8.133, 7.86, 4.653], [4.731, 7.059, 2.229], [5.875, 7.445, 5.919], [4.361, 4.058, 5.867], [5.418, 9.781, 7.292], [7.465, 5.827, 1.96], [9.893, 0.072, 0.736], [6.252, 3.862, 0.343], [9.95, 2.838, 0.927], [9.209, 7.884, 2.321], [4.533, 0.85, 3.094], [1.4, 5.134, 0.467], [7.271, 7.819, 0.016]], "Si": [[6.561, 10.745, 6.776], [0.252, 1.495, 4.395], [4.371, 10.044, 2.714], [7.666, 2.374, 8.137], [7.446, 7.049, 5.941], [6.737, 2.318, 0.223], [1.749, 8.872, 2.913]]}}, "structure_relaxed_by_dft": {"cubic_cell_side_angstrom": 10.754, "positions_angstrom": {"Al": [[10.156, 3.6, 2.485], [3.133, 5.14, 10.688], [9.06, 1.155, 1.749], [5.567, 3.974, 4.692]], "Hf": [[4.347, 7.153, 4.361], [3.653, 5.012, 7.38], [1.404, 5.704, 2.503], [1.201, 7.146, 5.547], [4.189, 2.161, 9.252], [4.467, 8.133, 7.725], [6.457, 1.325, 3.56], [5.444, 5.097, 1.966], [8.776, 6.105, 3.503], [1.355, 7.666, 9.156], [0.851, 3.233, 10.633], [2.939, 2.613, 2.858], [1.03, 0.053, 0.838], [9.335, 9.302, 3.734], [8.825, 6.756, 0.577], [9.627, 5.794, 8.307], [9.949, 10.135, 6.802], [1.762, 10.602, 8.503], [6.336, 5.131, 9.314], [5.381, 8.017, 0.514], [0.397, 2.921, 7.328], [8.655, 3.637, 5.66]], "O": [[2.521, 8.792, 7.795], [10.044, 5.404, 1.894], [10.172, 1.792, 3.008], [8.234, 6.958, 7.357], [5.572, 5.559, 3.969], [2.737, 6.134, 9.176], [10.032, 4.627, 6.713], [10.588, 2.723, 5.34], [3.408, 0.83, 8.141], [1.09, 1.302, 9.839], [2.582, 6.059, 4.125], [4.422, 8.473, 9.667], [4.978, 3.808, 8.535], [1.648, 7.599, 1.889], [5.382, 9.739, 1.514], [10.175, 0.192, 4.901], [10.438, 8.608, 5.537], [2.792, 9.901, 2.169], [10.326, 6.994, 9.922], [8.15, 0.066, 3.083], [2.938, 3.428, 10.124], [6.425, 1.406, 7.658], [5.4, 1.463, 10.638], [7.78, 2.214, 9.737], [7.461, 3.97, 7.736], [0.083, 9.287, 8.309], [0.598, 6.718, 7.492], [6.314, 0.306, 5.19], [8.277, 5.424, 9.835], [0.024, 6.297, 4.166], [8.969, 2.049, 7.218], [2.153, 8.55, 4.413], [4.629, 9.093, 3.963], [1.684, 9.456, 10.301], [6.907, 2.828, 4.898], [5.31, 6.279, 8.114], [1.856, 1.475, 4.159], [0.638, 0.863, 7.16], [3.4, 4.581, 1.818], [7.759, 5.503, 5.321], [1.15, 3.715, 2.916], [5.15, 3.195, 3.108], [3.321, 6.818, 6.35], [7.995, 10.093, 6.939], [10.619, 3.911, 9.043], [2.151, 3.706, 7.38], [4.885, 5.856, 0.009], [8.974, 4.04, 3.708], [7.412, 1.879, 1.623], [0.392, 9.739, 2.733], [2.092, 1.764, 1.344], [8.117, 7.833, 4.661], [4.703, 7.051, 2.234], [5.855, 7.437, 5.912], [4.365, 4.054, 5.861], [5.395, 9.778, 7.316], [7.433, 5.824, 1.957], [9.863, 0.056, 0.708], [6.257, 3.872, 0.348], [9.936, 2.816, 0.905], [9.178, 7.869, 2.312], [4.496, 0.88, 3.069], [1.405, 5.132, 0.464], [7.223, 7.738, 10.707]], "Si": [[6.518, 10.745, 6.757], [0.255, 1.481, 4.373], [4.355, 10.044, 2.709], [7.657, 2.385, 8.124], [7.425, 7.023, 5.95], [6.722, 2.323, 0.222], [1.745, 8.849, 2.892]]}}, "run_times": ["melt and quench on the learned potential PET-MAD-S 1.6 (with VASP's single points, to correct its pressure), 6 runs (97 to 102 atoms): 5,017 to 14,080 s each on 4 vCPUs (AMD EPYC).", "r²SCAN+rVV10 relaxation in VASP, 6 runs (97 to 102 atoms): 255 to 573 s each on 16 vCPUs (AMD EPYC, Intel Xeon).", "r²SCAN response to a field in VASP, 4 runs (97 to 102 atoms): 669 to 1,142 s each on 16 vCPUs (AMD EPYC, Intel Xeon).", "r²SCAN+rVV10 force constants in VASP, 4 runs (97 to 102 atoms): 450 to 733 s each on 16 vCPUs (AMD EPYC).", "r²SCAN+rVV10 elastic constants in VASP, 6 runs (97 to 102 atoms): 831 to 1,490 s each on 16 vCPUs (AMD EPYC, Intel Xeon).", "HSE06 levels in VASP, 4 runs (97 to 102 atoms): 144 to 270 s each on 16 vCPUs (AMD EPYC, Intel Xeon).", "r²SCAN optical spectrum in VASP, 4 runs (97 to 102 atoms): 358 to 741 s each on 16 vCPUs (AMD EPYC, Intel Xeon)."]}